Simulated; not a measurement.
{"formula": "C16H15ClN2OS", "space_group": "P-1", "property": "effective masses", "method": {"name": "r²SCAN+rVV10 without spin–orbit coupling or phonons, as the bare bands' conductivity masses, averaged over each edge's carriers at 300 K", "program": "The DFT code and BoltzTraP2 26.3.1"}, "notes": ["A carrier's mass is the harmonic mean over directions.", "The distance to the next band is the least at one k-point, among the states within 0.1 eV of the edge.", "A density-of-states mass gives the effective density of states at 300 K, and can lie under the conductivity mass where a band isn't parabolic.", "Values are capped at 50 mₑ. A heavier mass is only rough, and the interpolation's noise can make it far too light.", "Coordinates of k are in the reciprocal axes of the conventional cell.", "The remaining notes are on the crystal's structure and ground state.", "In a crystal of molecules, the gap in r²SCAN+rVV10 was typically 35 to 45% narrower than by G₀W₀ in our tests."], "values": {"electron_mass_mₑ": 7.5, "electron_masses_by_direction_mₑ": {"at 9° from the normal to the ac plane": 3.0, "at 7° from a": 15, "normal to the ab plane": "over 50"}, "electron_density_of_states_mass_mₑ": 8.9, "effective_density_of_conduction_states_at_300_K_per_cm3": 6.7e+20, "conduction_bottom_at": "zone-boundary point k = (0.5, −0.5, 0)", "distance_to_the_next_conduction_band_eV": 0.11, "hole_mass_mₑ": 26, "hole_masses_by_direction_mₑ": {"at 14° from [101]": 13, "at 5° from [11−1]": 36, "at 25° from [1−1−1]": "over 50"}, "hole_density_of_states_mass_mₑ": 11, "effective_density_of_valence_states_at_300_K_per_cm3": 9.1e+20, "valence_top_at": "zone-boundary point k = (−0.5, 0.5, 0.5)", "distance_to_the_next_valence_band_eV": 0.17}, "structure": {"cell": {"a": 8.015, "b": 8.974, "c": 10.453, "alpha": 93.72, "beta": 93.21, "gamma": 100.23}, "sites": [["C", "2i", 0.0118, 0.3002, 0.0123], ["C", "2i", 0.0499, 0.0658, 0.8309], ["C", "2i", 0.0719, 0.9414, 0.7347], ["C", "2i", 0.1104, 0.9156, 0.1315], ["C", "2i", 0.1191, 0.4052, 0.6635], ["C", "2i", 0.1245, 0.3765, 0.5316], ["C", "2i", 0.1305, 0.8001, 0.0414], ["C", "2i", 0.172, 0.2849, 0.9751], ["C", "2i", 0.1929, 0.1695, 0.8849], ["C", "2i", 0.2272, 0.528, 0.7282], ["C", "2i", 0.2397, 0.4726, 0.4661], ["C", "2i", 0.3299, 0.0205, 0.3006], ["C", "2i", 0.3408, 0.6249, 0.6611], ["C", "2i", 0.3489, 0.5959, 0.5289], ["C", "2i", 0.3668, 0.1569, 0.8444], ["C", "2i", 0.4568, 0.7523, 0.7352], ["H", "2i", -0.0014, 0.3904, 0.0828], ["H", "2i", 0.0425, 0.145, 0.281], ["H", "2i", 0.0281, 0.331, 0.7142], ["H", "2i", 0.0393, 0.2813, 0.4807], ["H", "2i", 0.1033, 0.9863, 0.6423], ["H", "2i", 0.1758, 0.8862, 0.7673], ["H", "2i", 0.2263, 0.5501, 0.8311], ["H", "2i", 0.2569, 0.79, 0.0141], ["H", "2i", 0.2837, 0.3637, 0.0162], ["H", "2i", 0.3216, 0.0953, 0.1243], ["H", "2i", 0.3704, 0.151, 0.7397], ["H", "2i", 0.4058, 0.0533, 0.876], ["H", "2i", 0.4397, 0.665, 0.4745], ["H", "2i", 0.461, 0.2535, 0.8851], ["H", "2i", 0.4764, 0.8751, 0.5741], ["O", "2i", 0.4857, 0.7545, 0.8522], ["N", "2i", 0.2596, 0.0189, 0.1818], ["N", "2i", 0.4691, 0.1334, 0.3365], ["S", "2i", 0.2586, 0.8986, 0.4084], ["Cl", "2i", 0.248, 0.4396, 0.3014]], "relaxed_in": "r²SCAN+rVV10", "starting_structure": "a measured one from the Crystallography Open Database"}, "ground_state": {"method": "r²SCAN+rVV10", "program": "dft", "energy_above_hull_meV_per_atom": 199, "magnetic_order": "none"}, "notes_on_the_results": {"notes": ["The conduction band comes within 0.02 eV of its bottom at the zone-boundary point k = (−0.5, 0.5, 0.5) too.", "Electrons, whose edge lies at the zone-boundary point k = (0.5, −0.5, 0): 3.05 mₑ at 9° from the normal to the ac plane, 15.1 at 7° from a and 200 normal to the ab plane, with a harmonic mean of 7.52. Their band comes within 0.02 eV of that edge at the zone-boundary point k = (−0.5, 0.5, 0.5), where the gap counts as direct. Their density-of-states mass, with all bands and valleys, is 8.89 mₑ. At the edge's own wavevector, the next band lies 0.32 eV higher. Among the states within 0.1 eV of the edge, that vertical distance falls to about 0.11 eV.", "Holes, whose edge lies at the zone-boundary point k = (−0.5, 0.5, 0.5): 12.9 mₑ at 14° from [101], 36.4 at 5° from [11−1] and 99 at 25° from [1−1−1], with a harmonic mean of 26.1. Their density-of-states mass, with all bands and valleys, is 10.9 mₑ. At the edge's own wavevector, the next band lies 0.25 eV lower. Among the states within 0.1 eV of the edge, that vertical distance falls to about 0.17 eV.", "The remaining notes are on the crystal's structure and ground state.", "Its volume ends 6% smaller than in the measured structure from which it began. The calculation leaves out thermal and zero-point expansion."], "on_the_method": {"known_error": "We have no test on crystals of molecules or on bands as narrow as its electrons' and holes', whose masses depend strongly on the functional, and whose real carriers often hop as small polarons."}}, "run_times": {"this_property": ["r²SCAN+rVV10 single point with band energies, 6 runs (72 atoms, 18 k-points): from 8 s (bands at 1 k-point) to 62 s (bands at 112 k-points) on 16 vCPUs, summing to 3.7 min.", "BoltzTraP2, band interpolation and Boltzmann transport (72 atoms, 7 bands, 408 irreducible k-points): 3 s on 4 vCPUs (AMD EPYC).", "Together these used 60 vCPU-minutes."]}}